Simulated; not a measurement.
{"reaction": "[ScF₃(H₂O)₃] ⇌ [ScF₃(OH)(H₂O)₂]⁻ + H⁺", "what": "Loss of a proton from Sc(III) with 3 × fluoride, at a net charge of 0", "ligand": {"name": "fluoride", "as_a_neutral_molecule": "HF", "SMILES_without_its_movable_protons,_and_with_its_donors_numbered": "[F-:1]"}, "about": "An equilibrium in water at 25 °C and infinite dilution, of the sort that decides what wet etches, cleans and polishes dissolve and keep in solution. A complex here has one central atom, and is given in its lowest form found, with whatever number of bound waters that has. Ions and ligands are crossed to fill series, so many of these species would really precipitate, polymerise or react further, or form too slowly to be seen, and none of that is considered.", "series": ["Loss of a proton from M(III) with 3 × fluoride, at a net charge of 0", "Loss of a proton from Sc(III) with 3 × L, at a net charge of 0", "Loss of a proton from Sc(III) with n × fluoride, at a net charge of +3 − n", "Loss of a proton from Sc(III) with 3 × fluoride, at a net charge of q"], "method": {"solvent": "There are two models of the water, both inside a continuum. The fuller one gives each solute 12 explicit outer waters, beyond any that are bound to its centre. The other has no outer waters. The continuum has no hydrogen bonds, and hydrates small or highly charged ions too weakly, so without outer waters a reaction that neutralises charge is often too favourable by many powers of ten.", "structures": "The learned potential OrbMol-v2, with a cheap continuum and corrections from DFT, searched the number of bound waters, the donors, the protons' places, the shape and the conformation. The lowest forms were then relaxed in B3LYP-D4 by PySCF, in C-PCM water with SMD's radii, with def2-SVP on H to F, def2-TZVP on heavier atoms (less the main groups' f functions), and diffuse functions on N, chalcogens and halogens. They were ranked by their free energy in ωB97M-V, the main method, less 8 kJ/mol for each bound water, which is our estimate of its gain from outer waters. The lowest was given outer waters, as were any close second and any likely form with one or two more bound waters, which may last only among outer ones. The lowest of those was then taken, by that method and the potential's vibrations, or by DFT's own where those were in doubt. It's used in every method. The model with no outer waters uses the form from which that cluster was begun, which needn't be its own lowest. Except under its clusters, a species is described below as it is with no outer waters.", "outer_waters": "The learned potential searched about 250 arrangements of the outer waters on that form, and B3LYP-D4 relaxed the whole of the likeliest cluster in which the solute keeps its protons and ligands. Its vibrations are from one-sided differences of DFT's forces, less the potential's estimate of their anharmonic error. A solute X has the chemical potential of X(H₂O)₁₂, less that of (H₂O)₁₂ at a twelfth of the liquid's concentration. One minimum so stands for the liquid's many arrangements. Bound waters may come off as it relaxes, which leaves more than 12 outer ones, and those further ones are subtracted at water's own chemical potential. The solute's conformation isn't searched again among the waters, so it may keep an inner hydrogen bond that they would really open. A free ligand, or an ion with only water's ligands, usually has the mean of two or three independent searches. Any CCSD(T) value with outer waters is ωB97M-V's, plus what CCSD(T) changes in the reaction without them, in which each proton is for this counted as H₃O⁺ less H₂O. There is none if a species has another form among the waters.", "free_energies": "All methods share the terms for nuclear motion: a rigid rotor with B3LYP-D4's unscaled harmonic vibrations, from differences of its forces, with Grimme's free-rotor entropy for modes under about 100 cm⁻¹. Small imaginary wavenumbers, which waters' nearly free turns often give, count as real. The terms include the spin's multiplicity and the symmetry number, which for a complex and its clusters is that of its donors on the nearest ideal polyhedron, halved if it's chiral and its ligand isn't. A linear complex has the whole molecule's, if that is larger. Other forms, conformers and orbital degeneracy aren't counted. Solutes are at 1 mol/L, and water is the pure liquid.", "energies": "Final energies are single points by PySCF, in the def2-TZVPD basis with density fitting, in SMD's continuum of water at 25 °C, with SMD18's radii for Br and I and at least 2 Å for each metal. Elements past Kr have def2's scalar-relativistic core potentials, and there is no other relativity, no spin–orbit coupling and no counterpoise correction. The second continuum is C-PCM, with 1.2 times the van der Waals radii (1.32 Å for H, and at least 2.4 Å for metals) and no surface tensions. The values in a vacuum are on the same structures. There most ions with two or more negative charges don't bind their last electrons, which only the basis holds in. CCSD(T) is a composite estimate of its basis limit in a vacuum, with ωB97M-V's solvation energy added: Hartree–Fock in quadruple zeta, MP2's correlation extrapolated from triple and quadruple zeta (both by PySCF), and Psi4's DLPNO-CCSD(T) less its local MP2 in triple zeta, with its normal cut-offs, but for a tight one on pairs and looser ones on triples. The bases are jun-cc-pV(n+d)Z for H, B to F and Al to Cl, cc-pwCVnZ for the d block, and aug-cc-pwCVnZ less its highest diffuse shell for the heavier p block, with core potentials from Cu on. The d block's outer cores and the heavier p block's d shells are correlated, and other cores are frozen. On 14 small reactions of ours, the local approximation was 0.014 eV (0.6% of their mean size) from canonical CCSD(T) on average, and at most 0.04 eV (3%), and bound every complex a little too weakly.", "water": "With outer waters, a water molecule's chemical potential is the step from (H₂O)₁₂ to (H₂O)₁₃, by the means of about 16 searches of each. Without them, it's that of one molecule in the continuum, at 55.34 mol/L.", "protons": "With outer waters, the proton's chemical potential is calculated, as the step from (H₂O)₁₂ to H⁺(H₂O)₁₂. Without them it isn't calculated: its hydration free energy is −1112.5 kJ/mol, which Tissandier and colleagues derived from measurements (as given by Kelly, Cramer and Truhlar, J. Phys. Chem. B 111, 408).", "properties": "Charges, spins and Wiberg's bond orders are of ωB97M-V's orbitals in SMD, in intrinsic atomic orbitals that are built on the free atoms' Hartree–Fock orbitals. The frontier levels are that calculation's too, where the lowest empty one is often a diffuse state, and the dipole is about the centre of mass.", "tests": "Of 464 species that were searched again with twice the starts, 13 came out over 14 kJ/mol lower with outer waters, which is 2.5 powers of ten in a constant, and 13 as much higher. The largest fall was 25 kJ/mol. Of 925 searches of outer waters on ions that had several, 1 ended over 25 kJ/mol above their middle one, or the lower of two. Such a stray is left out, but wouldn't be noticed in a complex with a ligand, which nearly always has only one. In 189 reactions with no outer waters, ωB97M-V/def2-QZVPPD was 2.9 kJ/mol from the main method on average (4.2% of their free energies' mean size). In 189 reactions with no outer waters, ωB97M-V by Psi4 was 0.9 kJ/mol from the main method on average (1.3% of their free energies' mean size).", "runs": "The runs below include those on rival forms, whose warnings needn't apply to the forms that are used."}, "results": [{"model": "with 12 outer waters", "equation": "[ScF₃(H₂O)₃] ⇌ [ScF₃(OH)(H₂O)₂]⁻ + H⁺", "known_error": "Against 183 pKa values of complexes and oxoacids that were measured, or follow from measured constants, ωB97M-V's values with 12 outer waters were 1.6 powers of ten off on average (26% of their mean size), with a mean error of −0.3. The other methods' average misses were: PBE0-D3(BJ) 2.2, r²SCAN-D4 2.6, CCSD(T) 2.1 (on 81). Between like-charged cases that differ only in the ion or the ligand, the 1548 changes were off by 55% of their measured mean size, and 90% of the 1221 of a power of ten or more had the right sign. Within one oxidation state, the 563 changes were off by 80% of their measured mean size, and 85% of the 362 of a power of ten or more had the right sign. The check of ωB97M-V, whose marks were 2 powers of ten, 50% and 85%, was missed. For the 50 with this case's charges, the mean error was −1.0, with a standard deviation of 2.2. For the 4 with this ion, the mean error was −0.2. Too few have this ligand to give an error for those.", "scatter": "Independent searches of one solute's outer waters scatter by about 6 kJ/mol, which here is a standard deviation of about 1.4 in the value.", "pKa": {"ωB97M-V": 7.1, "PBE0-D3(BJ)": 6.0, "r²SCAN-D4": 5.2, "CCSD(T)": 7.6}, "agreement": "The 4 methods agree in sign, and span 2.4, or 34% of ωB97M-V's value. They share the structures and the model of the water, whose errors aren't in that spread."}, {"model": "with no outer waters", "equation": "[ScF₃(H₂O)₃] ⇌ [ScF₃(OH)(H₂O)₂]⁻ + H⁺", "known_error": "Against 184 pKa values of complexes and oxoacids that were measured, or follow from measured constants, ωB97M-V's values with no outer waters were 3.7 powers of ten off on average (61% of their mean size), with a mean error of −1.6. The other methods' average misses were: PBE0-D3(BJ) 3.7, r²SCAN-D4 3.6, LC-ωPBE-D3(BJ) 3.8, CCSD(T) 4.3 (on 98). Between like-charged cases that differ only in the ion or the ligand, the 1583 changes were off by 91% of their measured mean size, and 87% of the 1256 of a power of ten or more had the right sign. Within one oxidation state, the 564 changes were off by 118% of their measured mean size, and 85% of the 363 of a power of ten or more had the right sign. The check of ωB97M-V, whose marks were 2 powers of ten, 50% and 85%, was missed. For the 51 with this case's charges, the mean error was −1.4, with a standard deviation of 3.9. For the 4 with this ion, the mean error was −1.9. Too few have this ligand to give an error for those.", "pKa": {"ωB97M-V": 8.7, "PBE0-D3(BJ)": 11.6, "r²SCAN-D4": 10.3, "LC-ωPBE-D3(BJ)": 11.7, "CCSD(T)": 10.9}, "agreement": "The 5 methods agree in sign, and span 3.0, or 34% of ωB97M-V's value. They share the structures and the model of the water, whose errors aren't in that spread.", "in_another_continuum": {"ωB97M-V in C-PCM": 8.3}}], "free_energy's_parts_kJ_per_mol": {"ωB97M-V energy in a vacuum": 1363.0, "ωB97M-V SMD solvation": -146.6, "the protons' cited hydration": -1112.5, "B3LYP-D4 nuclear motion, with spin and symmetry": -54.0, "total with no outer waters": 49.9, "ωB97M-V change to the model with outer waters": -9.3, "total with 12 outer waters": 40.5}, "species": [{"species": "[ScF₃(H₂O)₃]", "spin": "singlet", "coordination_number": 6, "shape": "octahedral", "opposite_each_other": ["F and H₂O", "F and H₂O", "F and H₂O"], "bonds_to_the_centre": [{"donor": "F", "B3LYP-D4_lengths_Å": [1.937, 1.938, 1.939], "ωB97M-V_bond_orders": [0.62, 0.62, 0.62]}, {"donor": "H₂O", "B3LYP-D4_lengths_Å": [2.265, 2.267, 2.268], "ωB97M-V_bond_orders": [0.27, 0.27, 0.27]}], "ωB97M-V_charges_e": {"Sc": 1.46, "F, on average": -0.64, "H₂O, on average": 0.15}, "most_positive_proton": {"on": "O", "ωB97M-V_charge_e": 0.436, "B3LYP-D4_bond_length_Å": 0.971}, "ωB97M-V_levels_eV": {"highest filled": -12.208, "lowest empty": 0.544}, "ωB97M-V_dipole_D": 18.5, "ωB97M-V_SMD_solvation_energy_kJ_per_mol": -242.6, "CCSD_T1_diagnostic": 0.0154, "B3LYP-D4_zero_point_energy_kJ_per_mol": 201.5, "symmetry_number": 3, "searched": {"relaxations by the learned potential": 352, "constitutions ranked by DFT": 18, "forms that DFT began to relax": 9}, "other_forms": [{"form": "[ScF₃(H₂O)₄]", "spin": "singlet", "shape": "pentagonal bipyramidal", "donors": {"F": 3, "H₂O": 4}, "free_energy_above_it_with_no_outer_waters_kJ_per_mol": {"ωB97M-V": 25.7, "PBE0-D3(BJ)": 31.9, "r²SCAN-D4": 23.0, "LC-ωPBE-D3(BJ)": 34.3}}, {"form": "[ScF₃(H₂O)₂]", "spin": "singlet", "shape": "trigonal bipyramidal", "donors": {"F": 3, "H₂O": 2}, "free_energy_above_it_with_no_outer_waters_kJ_per_mol": {"ωB97M-V": 18.6, "PBE0-D3(BJ)": 12.5, "r²SCAN-D4": 18.3, "LC-ωPBE-D3(BJ)": 13.0}}], "B3LYP-D4_harmonic_wavenumbers_cm⁻¹": "91i 53i 82 93 98 136 144 147 159 161 168 177 245 253 260 288 293 343 466 475 482 516 519 536 1572 1572 1573 3758 3758 3760 3834 3835 3835", "B3LYP-D4_atoms_Å": "Sc 0.000 0.000 0.000; F 0.694 -1.574 -0.894; F -0.831 0.897 -1.503; F -1.578 -0.765 0.823; O 2.023 0.915 -0.459; O -0.269 1.967 1.090; O 1.059 -0.531 1.934; H 2.335 1.680 0.052; H 0.259 2.164 1.880; H 0.558 -0.607 2.761; H 1.891 -0.088 2.165; H -0.322 2.798 0.590; H 2.792 0.334 -0.569", "forms_compared_with_outer_waters": {"about": "Each is from its own search, and as DFT left it. Their free energies are by ωB97M-V and the learned potential's vibrations, and are unsure by about 10 kJ/mol. ", "forms": [{"form": "[ScF₃(H₂O)₃]", "spin": "singlet", "shape": "octahedral", "donors": {"F": 3, "H₂O": 3}, "free_energy_kJ_per_mol": 0}, {"form": "[ScF₃(H₂O)₄]", "spin": "singlet", "shape": "capped trigonal prismatic", "donors": {"F": 3, "H₂O": 4}, "free_energy_kJ_per_mol": 46}]}, "its_clusters_with_outer_waters": [{"hydrogen_bonds_given_to_the_outer_waters": 6, "hydrogen_bonds_taken_from_them": 5, "ωB97M-V_charge_on_them_e": 0.21, "B3LYP-D4_bonds_to_the_centre_Å": {"F": [1.963, 1.965, 1.971], "H₂O": [2.188, 2.239, 2.256]}, "ωB97M-V_chemical_potential_less_that_with_no_outer_waters_kJ_per_mol": -16.5}], "the_first_cluster's_B3LYP-D4_atoms_Å": "Sc 0.000 0.000 0.000; F 0.687 -1.665 -0.784; F -0.997 0.582 -1.588; F -1.556 -0.759 0.943; O 1.848 0.936 -0.706; O -0.332 2.046 0.892; O 1.076 -0.403 1.922; H 2.007 1.908 -0.668; H 0.458 2.359 1.405; H 0.467 -0.307 2.699; H 1.925 0.064 2.129; H -0.480 2.759 0.220; H 2.717 0.512 -0.487; O 3.485 0.786 2.255; H 3.901 0.482 1.410; H 4.063 0.488 2.974; O 4.955 0.912 -2.565; H 5.636 1.598 -2.499; H 4.156 1.378 -2.911; O 3.155 -2.661 -0.365; H 3.021 -2.873 0.586; H 2.265 -2.337 -0.634; O 0.080 2.396 -3.251; H -0.288 1.636 -2.747; H -0.082 3.143 -2.638; O 2.305 3.634 -0.437; H 3.140 4.039 -0.713; H 2.313 3.598 0.549; O -1.069 -0.350 3.586; H -1.357 0.589 3.640; H -1.447 -0.640 2.727; O 2.797 2.262 -3.646; H 1.820 2.269 -3.477; H 2.887 2.337 -4.607; O 2.306 -2.942 2.290; H 1.822 -2.091 2.205; H 2.946 -2.791 3.002; O 4.256 -0.177 -0.158; H 3.975 -1.119 -0.293; H 4.614 0.159 -1.017; O -0.306 4.042 -0.999; H -0.685 4.919 -0.836; H 0.665 4.126 -0.842; O 1.898 2.989 2.155; H 2.542 2.257 2.313; H 1.867 3.516 2.967; O -1.935 2.281 3.200; H -1.451 2.277 2.344; H -1.530 3.000 3.709"}, {"species": "[ScF₃(OH)(H₂O)₂]⁻", "spin": "singlet", "coordination_number": 6, "shape": "distorted octahedral", "opposite_each_other": ["F and F", "F and H₂O", "H₂O and OH"], "bonds_to_the_centre": [{"donor": "F", "B3LYP-D4_lengths_Å": [1.963, 1.992, 1.993], "ωB97M-V_bond_orders": [0.59, 0.52, 0.52]}, {"donor": "OH", "B3LYP-D4_lengths_Å": [2.013], "ωB97M-V_bond_orders": [0.68]}, {"donor": "H₂O", "B3LYP-D4_lengths_Å": [2.319, 2.341], "ωB97M-V_bond_orders": [0.24, 0.23]}], "ωB97M-V_charges_e": {"Sc": 1.38, "F, on average": -0.68, "H₂O, on average": 0.13, "OH": -0.6}, "most_positive_proton": {"on": "O", "ωB97M-V_charge_e": 0.428, "B3LYP-D4_bond_length_Å": 0.97}, "ωB97M-V_levels_eV": {"highest filled": -10.265, "lowest empty": 0.659}, "ωB97M-V_dipole_D": 14.69, "ωB97M-V_SMD_solvation_energy_kJ_per_mol": -389.2, "CCSD_T1_diagnostic": 0.0155, "B3LYP-D4_zero_point_energy_kJ_per_mol": 167.5, "symmetry_number": 1, "searched": {"relaxations by the learned potential": 176, "constitutions ranked by DFT": 9, "forms that DFT began to relax": 9}, "other_forms": [{"form": "[ScF₃(OH)(H₂O)]⁻", "spin": "singlet", "shape": "trigonal bipyramidal", "donors": {"F": 3, "H₂O": 1, "OH": 1}, "free_energy_above_it_with_no_outer_waters_kJ_per_mol": {"ωB97M-V": 7.1, "PBE0-D3(BJ)": 0.0, "r²SCAN-D4": 6.3, "LC-ωPBE-D3(BJ)": 1.2}}, {"form": "[ScF₃(OH)]⁻", "spin": "singlet", "shape": "tetrahedral", "donors": {"F": 3, "OH": 1}, "free_energy_above_it_with_no_outer_waters_kJ_per_mol": {"ωB97M-V": 11.0, "PBE0-D3(BJ)": -2.0, "r²SCAN-D4": 10.8, "LC-ωPBE-D3(BJ)": -0.9}}], "B3LYP-D4_harmonic_wavenumbers_cm⁻¹": "70 80 83 92 100 108 130 154 170 176 184 190 234 258 274 297 408 434 446 451 485 491 513 1565 1569 3762 3764 3831 3839 3842", "B3LYP-D4_atoms_Å": "Sc 0.000 0.000 0.000; F -1.839 -0.472 -0.607; F -0.533 1.133 1.511; F 1.862 0.681 -0.188; O -0.385 1.795 -1.452; O 0.575 -1.169 -1.919; O 0.382 -1.631 1.115; H 1.328 -0.838 -2.434; H 0.765 -2.424 0.716; H -1.082 1.693 -2.118; H -0.134 -1.321 -2.564; H 0.382 2.148 -1.930", "its_clusters_with_outer_waters": [{"hydrogen_bonds_given_to_the_outer_waters": 5, "hydrogen_bonds_taken_from_them": 7, "ωB97M-V_charge_on_them_e": -0.12, "B3LYP-D4_bonds_to_the_centre_Å": {"F": [1.989, 2.0, 2.03], "OH": [2.034], "H₂O": [2.261, 2.274]}, "ωB97M-V_chemical_potential_less_that_with_no_outer_waters_kJ_per_mol": -32.9}], "the_first_cluster's_B3LYP-D4_atoms_Å": "Sc 0.000 0.000 0.000; F -1.876 -0.730 0.261; F 0.057 0.431 1.941; F 1.641 1.098 -0.320; O -1.074 1.923 -0.511; O -0.181 -0.356 -2.239; O 0.919 -1.813 0.067; H 0.300 0.300 -2.807; H 1.139 -2.211 0.934; H -1.952 1.835 -0.954; H -1.104 -0.414 -2.595; H -0.550 2.521 -1.103; O 1.424 -3.064 2.610; H 0.794 -2.499 3.121; H 2.300 -2.835 2.955; O -2.811 -2.706 -1.242; H -1.966 -3.213 -1.326; H -2.564 -2.004 -0.595; O 1.377 1.337 -3.669; H 1.466 1.247 -4.629; H 2.225 1.000 -3.267; O 3.416 0.446 -2.159; H 3.330 -0.536 -2.083; H 2.849 0.761 -1.413; O -2.736 -0.733 -3.064; H -2.855 -1.549 -2.501; H -2.911 -0.998 -3.979; O -0.430 -1.398 3.768; H -0.197 -1.044 4.639; H -0.277 -0.653 3.133; O 0.378 3.464 -2.233; H 0.749 2.780 -2.839; H -0.176 4.028 -2.794; O 2.909 -2.240 -1.710; H 2.381 -2.489 -2.493; H 2.212 -2.088 -1.010; O -0.290 -3.839 -1.273; H 0.034 -3.674 -2.180; H 0.142 -3.110 -0.745; O -3.478 1.587 -1.815; H -3.307 0.782 -2.360; H -3.774 2.272 -2.432; O 0.814 -2.624 -3.590; H 0.673 -2.558 -4.546; H 0.437 -1.802 -3.204; O -4.192 0.562 0.727; H -3.352 0.054 0.680; H -4.180 1.042 -0.124"}], "run_times": ["a search by a learned potential (OrbMol-v2, with a cheap continuum), with single points by B3LYP-D4 in C-PCM water in PySCF, 2 runs (3 to 19 atoms): 18 to 242 s each on 8 vCPUs (AMD EPYC).", "relaxation of the likeliest forms by B3LYP-D4 in C-PCM water, in PySCF, 3 runs (13 to 19 atoms): 102 to 425 s each on 8 vCPUs (AMD EPYC).", "a search by a learned potential (OrbMol-v2, with a cheap continuum), with single points and forces by B3LYP-D4 in C-PCM water in PySCF, 2 runs (18 to 19 atoms): 198 to 259 s each on 8 vCPUs (AMD EPYC, Intel Xeon).", "relaxation of the likeliest forms by B3LYP-D4 in C-PCM water, in PySCF (3 atoms): 17 s on 4 vCPUs (AMD EPYC).", "vibrations by B3LYP-D4 in C-PCM water, in PySCF, 5 runs (3 to 12 atoms): 5 to 374 s each on 4 vCPUs (AMD EPYC, Intel Xeon).", "def2-TZVPD single points in PySCF, in four functionals in SMD water, and in ωB97M-V also in C-PCM and a vacuum, 9 runs (3 to 16 atoms): 11 to 309 s each on 4 vCPUs (AMD EPYC, Intel Xeon).", "vibrations by B3LYP-D4 in C-PCM water, in PySCF, 2 runs (13 to 16 atoms): 143 to 188 s each on 16 vCPUs (AMD EPYC).", "a search for forms with more bound waters by a learned potential (OrbMol-v2, with a cheap continuum), with single points by B3LYP-D4 in C-PCM water in PySCF, 2 runs (18 to 19 atoms): 53 to 61 s each on 8 vCPUs (AMD EPYC, Intel Xeon).", "a search of outer waters by a learned potential (OrbMol-v2, with a cheap continuum), 4 runs (48 to 55 atoms): 613 to 1,072 s each on 32 vCPUs (AMD EPYC, Intel Xeon).", "relaxation with outer waters by B3LYP-D4 in C-PCM water, in PySCF, 4 runs (48 to 55 atoms): 709 to 1,020 s each on 16 vCPUs (AMD EPYC, Intel Xeon).", "def2-TZVPD single points in PySCF, in three functionals in SMD water, 2 runs (48 to 49 atoms): 932 to 990 s each on 16 vCPUs (AMD EPYC, Intel Xeon).", "def2-TZVPD single points in PySCF, in three functionals in SMD water, 2 runs (54 to 55 atoms): 575 to 658 s each on 32 vCPUs (AMD EPYC, Intel Xeon).", "vibrations with outer waters by B3LYP-D4 in C-PCM water, in PySCF, 4 runs (48 to 49 atoms): 1,313 to 1,868 s each on 32 vCPUs (AMD EPYC)."]}